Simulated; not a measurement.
{"defect": "interstitial F", "place": "6.1 Å into the amorphous InGaZn₄O₇ from interface 1, amorphous InGaZn₄O₇ under amorphous HfO₂", "stack": "amorphous HfO₂ on amorphous InGaZn₄O₇", "series": ["interstitial F in a stack of amorphous HfO₂ on amorphous InGaZn₄O₇, by its depth at interface 1, amorphous InGaZn₄O₇ under amorphous HfO₂"], "model": "The clean cell has 263 atoms and is 11.0 × 11.0 Å in the plane. It repeats 14 Å of amorphous InGaZn₄O₇ and 12 Å of amorphous HfO₂, with no vacuum. The periodic stack has 14 Å of amorphous InGaZn₄O₇ and 12 Å of amorphous HfO₂, with two abrupt interfaces and no hydrogen. Both glasses were melted and quenched together, with walls to keep their cations from mixing, on the learned potential NEP89, and then annealed on the learned potential PET-MAD, while a restraint kept the layers from polarising along the normal. This one was chosen from 10 that r²SCAN relaxed, by their energies, gaps, built-in fields and odd coordinations. r²SCAN aged it by keeping whichever of 560 local disturbances lowered it, and relaxed its atoms and its period at a fixed area. It is one model of many possible local structures.", "method": "Plane-wave PAW DFT in our DFT code, with waves that fade out about a cutoff of 510 eV and end at 561, the one k-point (¼, ¼, ¼) and 0.01 eV of Gaussian smearing. The meta-GGA r²SCAN and the screened hybrid HSE06 each relaxed all the atoms, at a fixed lattice. The learned potential PET-MAD, which knows no charge, relaxed 74 starts near this site and proposed 32 forms. Rough neutral single points, and then the relaxed states' orbitals, suggested which charges could be stable with the Fermi level between about 0.0 and 2.7 eV on HSE06's scale below. No charge past ±4 was tried, nor past ±2 in a cell that differs from the clean one only by an O atom or an added H. r²SCAN relaxed the likeliest forms, and some that were built by rule, with the charge +1, 0 or −1. In each charge that it held, it also relaxed any new form among the lowest two that another learned potential found from those forms and 32 or more distortions. That search had two rounds, whose starts and forms are counted together, repeats included. The second had more and other distortions, and handed up to twice as many forms to r²SCAN. HSE06 relaxed the lowest of them and further starts, with the charge −1. Each charge's lowest state was then solved again, in every functional, with a free spin and a search for lower electronic states. A charge counts only if it stays at the defect. Its periodic images are removed by this study's own solution of Komsa and Pasquarello's model, with a Gaussian charge and a fitted dipole between layers of calculated permittivity, lined up at the far atoms. As a check, HSE06 relaxed each state again in a cell of twice the area, without that search. A layer's band edges are calculated apart, in the same functional on a k-mesh, and lined up by the potential at its inner atoms. They are the bulk material's, and lack a thin layer's confinement, though a monolayer's are those of the lone sheet. A crystal's have r²SCAN's shift from spin–orbit coupling, which nothing else has, and a glass's lie in the tails of its bands. No energy has vibrations or temperature.", "known_errors": "Against 10 measured levels of dangling bonds at Si and SiC under SiO₂, HSE06 was 0.58 eV off on average (28% of the gap). That failed our check, as it did no better between like cases than predicting no change. On Si its +1/0 levels were on average 0.31 eV too low (28%), and its 0/−1 levels 0.13 eV too high (12%). On SiC those of a C adatom over a second-layer C, which may not be the measured centre, were 2.01 eV too high (62%). Against 46 measured levels of main-group defects in bulk crystals, placed in the middle of such stacks' channels, HSE06 gave a value for 43, and was 0.13 eV off on average (7% of the gap). That missed our marks, but beat predicting no change between like cases. Against 24 measured levels of transition metals placed likewise, HSE06 was 0.18 eV off on average (13% of the gap). That passed our check. Against 9 measured levels in insulators, which are less surely assigned, HSE06 gave a value for 7, and was 0.54 eV off on average (8% of the insulator's calculated gap), mostly too low. That missed our marks, but beat predicting no change between like cases. Against 36 measured valence offsets at insulators, HSE06 was 0.73 eV off on average (36% of their size), mostly too low. That missed our marks, but beat predicting no change between like cases. HSE06's isotropic hyperfine couplings were a median of 22% from 9 measured ones. That missed our marks, but beat predicting no change between like cases. A 4×4 k-mesh moved r²SCAN's formation energies of seven defects by up to 0.03 eV (about 1%) in a stack on Si that is 12 Å wide, and a Si vacancy's by 0.18 eV (about 5%) in one of 11 Å. The search for forms had one round unless the method says two, and it can miss a lower one, above all in a glass. After one round, a harder search put some charge over 0.1 eV lower in r²SCAN in 18 of 70 random defects, by 0.55 eV on average (19% of those formation energies) and up to 1.3. After two, a third round did so in 8 of 50 others, by 0.47 eV on average (23% of those formation energies) and up to 1.0. A state with fewer than two unpaired electrons had our DFT code's light search for lower electronic states, and its standard one lowered none of 180 such states. In 139 defects, VASP's r²SCAN levels on the same structures differed by 0.02 eV on average (0.8% of the first layer's HSE06 gap).", "notes": ["Other charges were tried only in r²SCAN, which gave none that HSE06 took up. This cell can't show a shallow level.", "In HSE06 the valence band of amorphous HfO₂ reaches into the gap of amorphous InGaZn₄O₇, to 0.31 eV, so a level or a Fermi level under that lies in that band."], "conventions": "Edges, levels and orbitals count from each functional's own valence edge of amorphous InGaZn₄O₇, where that layer comes nearest to the defect. A formation energy has the Fermi level there, and exchanges atoms with F₂ molecules. Atoms keep their numbers in the clean stack. The near atoms' places count from the defect's centre, with z across the layers. Each is at its periodic image nearest that, so a bond may cross the cell's edge. An IAO charge is an atom's charge in our DFT code's intrinsic atomic orbitals.", "band_edges_eV": {"HSE06": {"amorphous InGaZn₄O₇": {"valence": 0.0, "conduction": 2.47}, "amorphous HfO₂": {"valence": 0.31, "conduction": 5.86}}, "HISS": {"amorphous InGaZn₄O₇": {"valence": 0.0, "conduction": 3.4}, "amorphous HfO₂": {"valence": 0.34, "conduction": 6.7}}, "TASK": {"amorphous InGaZn₄O₇": {"valence": 0.0, "conduction": 2.25}, "amorphous HfO₂": {"valence": 0.12, "conduction": 5.43}}, "r²SCAN": {"amorphous InGaZn₄O₇": {"valence": 0.0, "conduction": 1.32}, "amorphous HfO₂": {"valence": 0.16, "conduction": 4.6}}}, "lowest held charges as the Fermi level rises through the gap of amorphous InGaZn₄O₇": {"HSE06": ["−1"], "HISS": ["−1"], "TASK": ["−1"], "r²SCAN": ["−1"]}, "charge_states": [{"charge": "−1", "formation_energy_eV": {"HSE06": -0.14, "HISS": 0.19, "r²SCAN": -1.33}, "in_HSE06": {"net_spin_moment_mu_B": 0, "atoms": [{"atom": "F264", "bonds_angstrom": {"Zn63": 2.089, "In16": 2.15}, "bond_angles_degrees": [106.1], "iao_charge": -0.67}, {"atom": "In16", "bonds_angstrom": {"F264": 2.15, "O85": 2.164, "O246": 2.182, "O87": 2.216, "O95": 2.242, "O216": 2.428}, "iao_charge": 1.12, "iao_charge_in_the_clean_stack": 1.08}, {"atom": "O261", "bonds_angstrom": {"Zn33": 2.005, "In22": 2.085, "In20": 2.123}, "bond_angles_degrees": [103.0, 119.4, 129.2], "iao_charge": -1.0, "iao_charge_in_the_clean_stack": -0.97}], "new_bonds_angstrom": {"In16–F264": 2.15, "Zn63–F264": 2.09}, "broken_bonds_angstrom": {"In16–O261": 2.77}, "largest_move_of_a_host_atom_angstrom": {"within 5 Å": 0.41, "beyond": 0.16}, "included_correction_for_periodic_images_eV": 0.05, "near_atoms_angstrom": {"F264": [0.0, 0.0, 0.0], "Zn63": [0.56, -0.12, -2.01], "In16": [-2.11, 0.4, 0.01], "O216": [-1.35, -0.91, -1.89], "O95": [-1.65, -0.03, 2.16], "O76": [2.09, -0.54, 1.65], "O87": [-1.35, 2.44, -0.35], "Zn39": [2.7, 0.77, 0.39], "Zn62": [-0.72, -1.78, 2.09], "O89": [2.59, -0.16, -1.38], "O118": [1.79, 2.48, 0.44], "O128": [1.08, 1.78, -2.42], "O109": [-1.28, -2.92, 0.39], "Ga10": [-1.32, -2.73, -1.44], "Ga11": [2.35, -2.23, 1.16], "Zn31": [-0.56, 1.12, 3.32], "In19": [0.51, 3.39, -0.98], "O85": [-3.66, -1.11, 0.21], "O246": [-3.54, 1.29, -1.38], "In22": [-2.26, 3.27, 1.3], "O261": [-3.65, 1.81, 1.83], "Zn33": [-3.43, 0.22, 3.03], "In20": [5.33, 2.37, 2.16]}}, "change of HSE06's formation energy in a cell of twice the area, eV": -0.01, "higher_forms_without_the_electronic_search": {"HSE06": [{"eV_higher": 0.07, "net_spin_moment_mu_B": 0, "new_bonds_angstrom": {"Ga11–F264": 2.1, "Zn62–F264": 2.0}}], "r²SCAN": [{"eV_higher": 0.08, "net_spin_moment_mu_B": 0, "new_bonds_angstrom": {"Ga11–F264": 2.09, "Zn62–F264": 2.01}}, {"eV_higher": 0.2, "net_spin_moment_mu_B": 0, "new_bonds_angstrom": {"Ga4–O86": 2.17, "Ga10–F264": 2.2, "Ga11–F264": 2.2, "Zn63–F264": 2.12}}, {"eV_higher": 0.24, "net_spin_moment_mu_B": 0, "new_bonds_angstrom": {"In16–F264": 2.2, "Zn39–F264": 2.11, "Zn62–O76": 2.26, "Zn63–F264": 2.2}, "broken_bonds_angstrom": {"In16–O216": 3.13, "Zn39–O138": 3.0}}]}}], "charges_tried_and_not_held": {"r²SCAN": {"+1": "a hole lay in the stack's own filled states, wholly or in part", "0": "a hole lay in the stack's own filled states, wholly or in part"}}, "agreement_of_the_functionals": {"formation_energies_of_one_sign": "0 of 1"}, "run_times": ["r²SCAN relaxation in our DFT code, 11 runs (263 to 264 atoms): 108 to 1,723 s each on 16 vCPUs (AMD EPYC, Intel Xeon).", "search of the defect's forms with the learned potential PET-MAD, 2 runs (264 atoms): 176 to 546 s each on 16 vCPUs (AMD EPYC, Intel Xeon).", "r²SCAN single point with a search for lower states in our DFT code, 2 runs (263 to 264 atoms): 173 to 189 s each on 32 vCPUs (AMD EPYC).", "r²SCAN rough single points on the proposed forms in our DFT code, 8 runs (264 atoms): 181 to 532 s each on 16 vCPUs (AMD EPYC, Intel Xeon).", "relaxations with a learned potential, and not DFT, 2 runs (264 atoms): 8 to 19 s each on one shared H100.", "HSE06 relaxation in our DFT code, 2 runs (263 to 526 atoms): 42 to 44 s each on one H200.", "HSE06 single point with a search for lower states in our DFT code (263 atoms): 1,211 s on 32 vCPUs (AMD EPYC).", "HSE06 relaxation in our DFT code, 2 runs (264 atoms): 400 to 402 s each on 32 vCPUs (AMD EPYC).", "HSE06 single point with a search for lower states in our DFT code (264 atoms): 64 s on one H200.", "HISS single point with a search for lower states in our DFT code, 2 runs (263 to 264 atoms): 1,617 to 2,795 s each on 32 vCPUs (AMD EPYC, Intel Xeon).", "TASK single point with a search for lower states in our DFT code, 2 runs (263 to 264 atoms): 174 to 275 s each on 32 vCPUs (AMD EPYC).", "HSE06 relaxation in our DFT code (527 atoms): 101 s on one H100."]}